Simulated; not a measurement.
{"formula": "LaVO4", "space_group": "P2_1/c", "property": "the band gap in LAK, TASK, mTASK or HLE17, semilocal stand-ins for a hybrid", "method": {"name": "a meta-GGA made for gaps, starting from the crystal as relaxed in r²SCAN", "program": "VASP 6.6.1", "settings": {"functional": "mTASK"}, "run_in": "mTASK", "in_general": "Each meta-GGA is self-consistent on the ground state's structure and magnetic order, without spin–orbit coupling. In our tests against measured gaps, mean errors for s–p semiconductors and wide-gap insulators were: TASK +0.1 and −0.5 eV, mTASK +0.4 and +0.5, LAK −0.2 and −2.4, HLE17 −0.3 and −1.7, and r²SCAN −0.6 and −2.5. All were low for oxides with empty d shells, and TASK averaged −0.7 in oxides and fluorides. VASP gives the levels, and our own scripts find the band edges. Any check in GPAW calls Libxc through a wrapper of our own for LAK and HLE17, and makes some of its PAW files afresh."}, "structure": {"cell": {"a": 6.724, "b": 7.29, "c": 8.4, "beta": 125.73}, "sites": [["La", "4e", 0.1756, 0.1564, 0.2781], ["V", "4e", 0.3138, 0.6649, 0.1988], ["O", "4e", 0.1116, 0.6562, 0.6141], ["O", "4e", 0.1814, 0.0016, 0.7541], ["O", "4e", 0.3424, 0.6054, 0.0181], ["O", "4e", 0.391, 0.2202, 0.1183]], "relaxed_in": "r²SCAN", "starting_structure": "a measured one from the Crystallography Open Database"}, "values": {"band_gap_in_mTASK_in_eV": 4.57, "excess_of_the_least_direct_gap_over_the_band_gap_in_mTASK_in_eV": 0.06}, "notes_on_the_results": {"notes": ["Band gap in mTASK, by VASP, on the structure that r²SCAN gave: 4.57 eV, indirect, from the zone-boundary point k = (0.5, 0, 0) to a point near k = (0.48, 0.33, 0). At their nearest, the two edges' k-points lie 0.29 Å⁻¹ apart. The least direct gap is 4.64 eV, at a point near k = (0.5, 0.09, 0). Here k is in the reciprocal axes of the conventional cell.", "Band gap in r²SCAN itself, by our DFT code in the ground state: 3.94 eV, indirect, from the zone-boundary point k = (0.5, 0, 0) to a point near k = (0.5, 0.38, 0)."]}, "run_times": {"this_calculation": ["VASP, mTASK ground state and band-edge search (24 atoms, 36 k-points): 37 min on 16 vCPUs (AMD EPYC)."]}}